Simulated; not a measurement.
{"formula": "FrNiTiOF5", "space_group": "Imma", "property": "electric field gradients and quadrupole couplings", "method": {"name": "r²SCAN+U (U = 2.4 eV on Ni and 1.4 eV on Ti)", "program": "our DFT code", "known_error": "In our tests on 74 crystals, none a known magnet or with a U, 83 quadrupole couplings lay typically 10% from the measured ones, but small ones can be far off, and in four salts with nearly degenerate d orbitals Fe's Mössbauer splittings were mostly 1.6 to 3 times too large."}, "notes": ["The gradients are for atoms at rest. Vzz is the tensor's principal value of largest size. A coupling is the size of eQVzz/h, for the isotope's tabulated quadrupole moment Q (Stone, IAEA, INDC(NDS)-0833, 2021). A site's number counts its element's sites in the structure's order.", "The gradient at Ni is less sure than the known error says. In our repeats of gradients over 0.3 × 10²¹ V/m² that passed our other checks, our DFT code's and VASP's sizes differed by over a quarter at 17 of 48 sites of Ni and 12 of 44 of Ir, against 4% of all others.", "We haven't compared a gradient at Fr with measurement, so the known error doesn't cover it.", "The gradients are those of the magnetic state, whose order, uneven filling of the orbitals or slight distortion can give a site a gradient or an asymmetry that the structure's symmetry forbids. Where it makes a site's atoms differ, the largest is given. An NQR line leaves out the hyperfine field of that order, which would split it.", "The values leave out spin–orbit coupling.", "The remaining notes are on the crystal's structure and ground state.", "Nearly all the compounds of Fr from which the hull is built are copies of like elements' compounds, so a missing competing phase is likelier than usual.", "In our tests on five chlorides and bromides, the gap in r²SCAN with a U was up to 1.5 eV too narrow. We have tested no fluoride, whose gap may be several eV too narrow.", "r²SCAN+U can choose the wrong magnetic order, or give one to a crystal that really has none."], "values": {"sites": {"Fr": {"Vzz_1e21_V_per_m2": 3.65, "asymmetry": 0.1}, "Ni": {"Vzz_1e21_V_per_m2": -3.3, "asymmetry": 0.08, "isotope": "61Ni", "quadrupole_coupling_size_MHz": 12.9, "highest_NQR_line_MHz": 6.48}, "Ti": {"Vzz_1e21_V_per_m2": -11.4, "asymmetry": 0.0, "Vzz_axis": "towards a neighbouring O", "isotope": "49Ti", "quadrupole_coupling_size_MHz": 68.2, "highest_NQR_line_MHz": 14.6}, "O": {"Vzz_1e21_V_per_m2": 0.171, "asymmetry": 0.12, "isotope": "17O", "quadrupole_coupling_size_MHz": 0.106, "highest_NQR_line_MHz": 0.032}, "F1": {"Vzz_1e21_V_per_m2": 9.29, "asymmetry": 0.35}, "F2": {"Vzz_1e21_V_per_m2": 7.64, "asymmetry": 0.34}}}, "structure": {"cell": {"a": 7.205, "b": 7.374, "c": 10.466}, "sites": [["Fr", "4e", 0, 0.25, 0.6201], ["Ni", "4a", 0, 0, 0], ["Ti", "4c", 0.25, 0.25, 0.25], ["O", "4e", 0, 0.25, 0.2945], ["F", "4e", 0, 0.25, 0.9294], ["F", "16j", 0.2042, 0.0634, 0.1237]], "relaxed_in": "r²SCAN+U (U = 2.4 eV on Ni and 1.4 eV on Ti)", "starting_structure": "a guess, made by putting other elements into another crystal's structure, with its cell estimated from like compounds, by learned potentials and a fit to DFT's volumes"}, "ground_state": {"method": "r²SCAN+U", "program": "our DFT code", "energy_above_hull_meV_per_atom": 14, "magnetic_order": "antiferromagnetic"}, "notes_on_the_results": {"notes": ["Among the atoms of Ti, Vzz lies along 2 different directions."]}, "run_times": {"this_property": ["Our DFT code, r²SCAN+U single point with electric field gradients (36 atoms, 72 k-points, spin-polarised): 72 s on 16 vCPUs (Intel Xeon)."]}}